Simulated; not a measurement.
{"formula": "SnSO4", "space_group": "P-1", "property": "band gap under pressure", "method": {"name": "r²SCAN+rVV10, from cells of slightly less and more volume with the shape and atoms relaxed, at 0 K", "program": "dft", "known_error": "In our tests of r²SCAN on nine mostly stiff crystals without moments, the gap's dE/d ln V was on average 1.0 eV from the measured one and its dE/dP 7 meV per GPa, though a soft crystal's error per GPa can be many times that."}, "notes": ["Its molecules, chains or layers are only weakly bound to one another, so the modulus, and any slope per GPa, is rough.", "The slopes leave out spin–orbit coupling, which can change them.", "The remaining notes are on the crystal's structure and ground state.", "The gap in r²SCAN+rVV10 is typically 20 to 30% too narrow, by our tests."], "values": {"gap_slope_with_pressure_meV_per_GPa": -146, "gap_slope_with_log_volume_eV": 3.89, "least_direct_gap_slope_with_log_volume_eV": 3.48, "hydrostatic_bulk_modulus_GPa": 26.7}, "structure": {"cell": {"a": 4.79, "b": 4.966, "c": 7.246, "alpha": 96.71, "beta": 100.67, "gamma": 88.03}, "sites": [["Sn", "2i", 0.2298, 0.6949, 0.6991], ["S", "2i", 0.257, 0.8122, 0.191], ["O", "2i", 0.0346, 0.1766, 0.7708], ["O", "2i", 0.2642, 0.6764, 0.9999], ["O", "2i", 0.359, 0.0962, 0.2096], ["O", "2i", 0.4431, 0.6576, 0.3305]], "relaxed_in": "r²SCAN+rVV10", "starting_structure": "a calculated one from the Materials Project"}, "ground_state": {"method": "r²SCAN+rVV10", "program": "dft", "energy_above_hull_meV_per_atom": 72, "band_gap_eV": 3.76, "band_gap_with_spin_orbit_eV": 3.73, "magnetic_order": "none"}, "notes_on_the_results": {"notes": ["With 2% less and more volume (steps of 0.02 in ln V), and the shape and atoms relaxed, the pressure changes by +0.58 and −0.49 GPa, which is a bulk modulus of 26.7 GPa. Each 1% of volume changes a by 0.17%, b by 0.41% and c by 0.42%, and the angles too.", "The r²SCAN+rVV10 gap changes by −79 meV when squeezed and by +77 meV when stretched, so dE/d ln V is 3.89 eV and dE/dP is −145.6 meV per GPa.", "The least direct gap changes by −71 meV when squeezed and by +68 meV when stretched, so its dE/d ln V is 3.48 eV and its dE/dP is −130.4 meV per GPa.", "The remaining notes are on the crystal's structure and ground state.", "The crystal's relaxation began in space group P-1 with 24 atoms in the primitive cell, and ended within 0.03 Å of a smaller cell in that group.", "Another structure of this formula, a measured one (COD 2106908) in space group Pnma, lies 18 meV per atom below the crystal."]}, "run_times": {"this_property": ["r²SCAN+rVV10 relaxation in a fixed cell, 11 runs (12 atoms, 240 k-points): from 10 s (1 step) to 31 s (8 steps) on 16 vCPUs (AMD EPYC), summing to 3.9 min.", "r²SCAN+rVV10 single point with band energies, 3 runs (12 atoms, 60 k-points, bands at 110 k-points): 6 to 7 s each on 16 vCPUs (AMD EPYC), summing to 20 s.", "Together these used 68 vCPU-minutes."]}}